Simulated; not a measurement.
{"material": "amorphous Ge₂₅P₆Se₆₉", "family": "selector and phase-change alloys", "design": {"base": "Se", "second": "P", "second_percent": 6, "third": "Ge", "third_percent": 25, "fourth": null, "fourth_percent": 0}, "nominal_atomic_percent": {"Ge": 25.0, "P": 6.0, "Se": 69.0}, "method": "One cell of this glass, which learned potentials quenched from the melt and DFT then relaxed. One cell's values scatter about the glass's. The melts were cooled under a load, which was chosen to bring six trial glasses near their measured densities. So fast a quench leaves more disorder than a real glass has, and the composition may really crystallise or unmix. VASP then calculated the cells in r²SCAN+rVV10 at one k-point, without spin. A cell counts as relaxed if no force is over 0.15 eV/Å. A learned potential proposes how the ions follow a strain or a field, and directions in which it slides are pinned. That can leave one cell's modulus a fifth too high. The moduli are Voigt's averages, an upper bound. Neighbours are counted within 0.4 Å of the sum of their covalent radii but not across four-membered rings, and their means are over the atoms. The mean bond length averages each kind of bond's median. The formation energy is from the elements' crystals and molecules, whose runs had their own cutoff and k-meshes, with no correction. The electrons' responses are plain r²SCAN's. The spectrum is of independent electrons on a finer mesh, with the empty bands raised by HSE06's shift. Tauc's line is fitted where α is 100,000 to 400,000 per cm. The index is at 1550 nm, from that spectrum alone. The index leaves out the defects' absorption, below the Tauc gap or under 0.25 eV in r²SCAN. A nearly gapless cell's index can be a fifth from the others'.", "check_against_measurements": {"summary": "Against measurements on chalcogenide films and glasses, this method's mean error, and its root-mean-square error in a change, were: density 3% low and 4% (32 cases, and 1 with no value); Young's modulus 14% low and 20% (32 cases); index 7% high and 11% (18 cases); dielectric constant κ 4% high and 24% (8 cases, and 2 with no value); Tauc gap 22% low and 29% (27 cases). Over amorphous materials of all sorts, they were 1% high and 2% for 50 bond lengths, and 1% high and 13% for 53 coordination numbers. Between like materials the Tauc gap did no better than predicting no change. There were too few cases to judge dielectric constant κ. No formation energy or thermal conductivity was compared.", "properties": {"density": {"bar": "met", "least_change_taken_as_resolved": "10%"}, "Young's modulus": {"bar": "missed, with an error in a change of 20%, against a bar of 13% and 44% for predicting no change", "least_change_taken_as_resolved": "22%"}, "refractive index": {"bar": "missed, with an error in a change of 11%, against a bar of 3.5% and 22% for predicting no change", "least_change_taken_as_resolved": "13%"}, "mean bond length": {"bar": "missed, with an error in a change of 2.7% among films, against a bar of 2% and 22% for predicting no change", "least_change_taken_as_resolved": "4%"}, "mean coordination number": {"bar": "missed, with an error in a change of 13% (15% among films), against a bar of 10% and 69% for predicting no change", "least_change_taken_as_resolved": "17%"}}, "failed": {"Tauc gap, between like materials": "an error in a change of 29%, against a bar of 9% and 24% for predicting no change"}}, "atoms_in_the_cell": {"Ge": 25, "P": 6, "Se": 69}, "density_g_per_cm3": 4.117, "youngs_modulus_gpa": 13.677, "mean_coordination": 2.56, "mean_bond_length_angstrom": 2.367, "formation_energy_ev_per_atom": -0.148, "bulk_modulus_gpa": 12.042, "shear_modulus_gpa": 5.217, "failures": [], "structure_from_the_learned_potential": {"cubic_cell_side_angstrom": 14.368, "positions_angstrom": {"Ge": [[0.478, 4.371, 2.936], [1.009, 2.487, 5.919], [10.64, 3.099, 12.063], [7.971, 4.954, 7.96], [8.52, 12.14, 9.135], [4.072, 1.554, 12.333], [2.17, 1.591, 9.258], [7.825, 5.89, 4.381], [1.623, 3.31, 14.014], [12.99, 10.966, 4.347], [5.662, 10.539, 7.316], [2.704, 11.298, 14.165], [11.794, 0.148, 13.814], [0.428, 8.333, 9.029], [13.024, 13.802, 5.662], [9.919, 6.641, 10.636], [5.551, 11.797, 3.993], [4.884, 9.272, 13.338], [9.696, 13.963, 6.975], [4.755, 13.902, 1.337], [10.954, 7.644, 14.096], [8.475, 2.654, 5.533], [13.501, 11.612, 0.605], [13.462, 1.403, 11.081], [6.641, 7.378, 1.571]], "P": [[0.989, 4.913, 8.123], [3.592, 7.528, 8.347], [3.647, 8.967, 10.094], [3.068, 12.807, 5.635], [8.437, 5.362, 13.579], [13.708, 5.769, 0.272]], "Se": [[9.952, 11.618, 7.309], [8.496, 6.744, 6.493], [10.508, 9.483, 1.201], [13.217, 13.874, 1.253], [5.713, 0.626, 13.849], [6.998, 9.112, 0.028], [3.778, 4.162, 0.158], [14.342, 0.974, 4.397], [4.269, 0.704, 10.144], [14.245, 10.271, 2.435], [9.578, 8.338, 12.267], [0.398, 4.913, 12.788], [4.465, 11.483, 12.582], [5.096, 14.022, 4.998], [12.994, 7.438, 5.236], [1.706, 8.186, 11.016], [13.634, 6.258, 8.863], [3.964, 12.227, 7.647], [12.704, 13.51, 11.931], [0.631, 2.439, 1.578], [4.568, 3.869, 12.342], [6.348, 12.181, 1.829], [9.505, 13.836, 14.326], [11.618, 5.159, 11.304], [2.557, 13.121, 1.3], [8.421, 7.773, 3.083], [9.677, 11.975, 11.19], [1.922, 8.657, 7.251], [11.745, 9.47, 10.348], [6.793, 5.115, 0.776], [0.025, 11.878, 6.074], [8.419, 3.16, 12.948], [3.379, 10.93, 4.323], [6.779, 10.587, 9.415], [0.604, 11.283, 13.125], [7.794, 5.716, 10.172], [11.866, 0.509, 7.435], [9.552, 3.221, 7.56], [8.59, 13.868, 12.223], [11.49, 10.85, 13.923], [11.966, 6.453, 3.306], [0.361, 0.124, 9.258], [2.08, 4.194, 4.659], [9.034, 3.964, 3.651], [5.037, 7.783, 11.493], [13.295, 7.784, 13.676], [5.449, 5.498, 4.139], [6.084, 3.042, 5.727], [13.765, 3.447, 7.335], [5.814, 3.965, 7.861], [10.355, 5.497, 0.523], [3.16, 9.091, 0.605], [4.719, 7.45, 2.929], [2.96, 1.7, 7.005], [4.67, 1.092, 3.186], [10.996, 1.669, 10.276], [11.482, 12.786, 4.15], [10.571, 8.04, 8.828], [7.988, 0.013, 8.577], [5.255, 8.208, 6.986], [1.807, 1.239, 12.875], [7.165, 10.969, 5.47], [13.369, 10.217, 8.849], [11.59, 9.27, 5.261], [12.558, 4.263, 3.675], [1.035, 6.321, 1.751], [12.045, 2.506, 13.916], [8.908, 0.421, 4.86], [1.787, 3.833, 10.038]]}}, "structure_relaxed_by_dft": {"cubic_cell_side_angstrom": 14.43, "positions_angstrom": {"Ge": [[0.456, 4.361, 3.01], [1.027, 2.439, 5.965], [10.808, 3.156, 12.115], [8.079, 4.944, 7.978], [8.349, 12.322, 9.284], [4.076, 1.482, 12.4], [2.219, 1.546, 9.309], [7.832, 5.905, 4.372], [1.642, 3.238, 14.152], [13.007, 11.025, 4.286], [5.526, 10.756, 7.262], [2.645, 11.301, 14.161], [11.867, 0.134, 13.856], [0.528, 8.198, 9.085], [13.053, 13.841, 5.668], [10.044, 6.658, 10.737], [5.447, 11.935, 3.982], [4.931, 9.329, 13.356], [9.721, 14.036, 7.085], [4.685, 13.947, 1.252], [11.054, 7.676, 14.201], [8.487, 2.651, 5.513], [13.512, 11.641, 0.534], [13.572, 1.291, 11.153], [6.744, 7.482, 1.503]], "P": [[0.984, 4.847, 8.192], [3.804, 7.536, 8.325], [3.744, 8.932, 10.109], [2.886, 12.995, 5.517], [8.653, 5.38, 13.628], [13.85, 5.789, 0.309]], "Se": [[9.813, 11.688, 7.505], [8.536, 6.743, 6.5], [10.561, 9.526, 1.217], [13.329, 13.898, 1.204], [5.729, 0.359, 13.752], [7.042, 9.297, 0.029], [3.853, 3.794, 0.39], [14.371, 0.972, 4.428], [4.315, 0.7, 10.191], [14.234, 10.284, 2.371], [9.678, 8.364, 12.355], [0.632, 5.018, 12.947], [4.38, 11.493, 12.55], [4.952, 14.198, 4.903], [13.066, 7.55, 5.316], [1.899, 7.912, 11.0], [13.724, 6.164, 8.983], [3.795, 12.425, 7.531], [12.513, 13.526, 11.887], [0.56, 2.423, 1.628], [4.605, 3.796, 12.605], [6.275, 12.252, 1.834], [9.547, 14.099, 14.396], [11.742, 5.322, 11.679], [2.478, 13.165, 1.2], [8.491, 7.79, 3.091], [9.058, 11.951, 11.511], [2.018, 8.528, 7.286], [11.903, 9.431, 10.423], [6.802, 5.29, 0.535], [0.011, 11.906, 6.02], [8.603, 3.157, 13.114], [3.255, 11.096, 4.252], [6.44, 10.957, 9.443], [0.543, 11.267, 13.112], [7.999, 5.555, 10.251], [11.948, 0.394, 7.519], [9.65, 3.214, 7.49], [8.82, 14.246, 12.219], [11.448, 10.939, 13.974], [12.043, 6.509, 3.405], [0.435, 0.04, 9.339], [2.101, 4.141, 4.704], [8.97, 3.94, 3.587], [5.219, 7.849, 11.51], [13.426, 7.821, 13.82], [5.469, 5.592, 4.084], [6.115, 3.133, 5.756], [13.866, 3.344, 7.447], [5.929, 3.93, 7.945], [10.39, 5.585, 0.692], [3.173, 9.098, 0.533], [4.793, 7.538, 2.84], [2.986, 1.626, 7.037], [4.575, 1.159, 3.027], [11.267, 2.007, 10.154], [11.494, 12.856, 4.15], [10.653, 8.041, 8.904], [8.132, 0.2, 8.758], [5.317, 8.413, 6.887], [1.769, 1.239, 12.868], [7.092, 11.211, 5.487], [13.589, 10.114, 8.947], [11.64, 9.369, 5.31], [12.618, 4.317, 3.81], [1.04, 6.327, 1.862], [12.222, 2.494, 13.935], [8.92, 0.372, 4.942], [1.89, 3.796, 10.076]]}}, "run_times": ["melt and quench on a learned NEP in LAMMPS, and an anneal on PET-MAD-S 1.6, 6 runs (100 atoms): 729 to 1,016 s each on 4 vCPUs (AMD EPYC, Intel Xeon).", "r²SCAN+rVV10 relaxation in VASP, 6 runs (100 atoms): 513 to 3,297 s each on 16 vCPUs (AMD EPYC, Intel Xeon).", "r²SCAN response to a field in VASP, 4 runs (100 atoms): 1,672 to 2,158 s each on 16 vCPUs (AMD EPYC, Intel Xeon).", "r²SCAN+rVV10 force constants in VASP, 4 runs (100 atoms): 520 to 640 s each on 16 vCPUs (AMD EPYC, Intel Xeon).", "r²SCAN+rVV10 elastic constants in VASP, 6 runs (100 atoms): 613 to 1,649 s each on 16 vCPUs (AMD EPYC).", "HSE06 levels in VASP, 4 runs (100 atoms): 154 to 266 s each on 16 vCPUs (AMD EPYC).", "r²SCAN optical spectrum in VASP, 4 runs (100 atoms): 566 to 1,015 s each on 16 vCPUs (AMD EPYC)."]}